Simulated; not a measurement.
{"formula": "La10Au3As8O10", "space_group": "I4/m", "property": "relaxed structure and formation energy", "method": {"name": "r²SCAN", "program": "dft", "known_error": "On compounds other than oxides and halides in our tests, it missed measured formation enthalpies by 0.06 eV per atom and volumes by 1.6% on average. Its competing phases and elements may have used any of our builds. Put on one zero, their energies agreed within 0.13 meV per atom in nine of ten, but about one magnetic run in fifty ended in another state."}, "notes": ["A learned potential took the relaxation's first steps, and DFT finished it. No distortion of lower symmetry was looked for, except any that an order of spins or orbitals brings, so the crystal may be unstable against one.", "The values with spin–orbit coupling rest on a further run, with no atom moved. All the others leave it out.", "The hull is built from a list of measured and predicted phases of these elements, in the same method. Most of those were relaxed by a learned potential and then loosely by DFT, which in a few left the potential's cell as it was.", "In our tests the cohesive energies of 22 transition metals missed by 0.4 eV per atom on average, and a compound carries its elements' errors in proportion.", "The states at the Fermi level are averaged over about 0.1 eV.", "A label such as La1 counts that element's sites, in the structure's order.", "The formation energy is relative to double hcp La, fcc Au, black As (not its usual form) and O₂ molecules.", "Our list of phases has no other structure of this formula, so none was compared."], "structure": {"cell": {"a": 9.33, "c": 15.075}, "sites": [["La", "4e", 0, 0, 0.3413], ["La", "16i", 0.0984, 0.2938, 0.1744], ["Au", "2a", 0, 0, 0], ["Au", "4c", 0, 0.5, 0], ["As", "8h", 0.1292, 0.7534, 0], ["As", "8h", 0.2602, 0.4024, 0], ["O", "4d", 0, 0.5, 0.25], ["O", "16i", 0.101, 0.8032, 0.2554]], "relaxed_in": "r²SCAN", "before_relaxation": {"source": "a guess, made by putting other elements into another crystal's structure, and relaxing or resizing it with learned potentials", "space_group": "I4/m", "cell": {"a": 9.279, "c": 15.065}, "sites": [["La", "4e", 0, 0, 0.3416], ["La", "16i", 0.0977, 0.2928, 0.1737], ["Au", "2a", 0, 0, 0], ["Au", "4c", 0, 0.5, 0], ["As", "8h", 0.1286, 0.7507, 0], ["As", "8h", 0.262, 0.4036, 0], ["O", "4d", 0, 0.5, 0.25], ["O", "16i", 0.1014, 0.8029, 0.2559]]}}, "values": {"formation_energy_eV_per_atom": -2.473, "energy_above_hull_meV_per_atom": 0, "cohesive_energy_eV_per_atom": 5.73, "band_gap_eV": 0.0, "states_at_fermi_level_per_eV_per_atom": 0.06, "unenhanced_sommerfeld_coefficient_mJ_per_K2_per_mol_of_atoms": 0.13, "density_g_per_cm3": 6.93, "volume_Å3_per_atom": 21.17, "magnetic_order": "none", "formation_energy_with_spin_orbit_eV_per_atom": -2.476, "band_gap_with_spin_orbit_eV": 0.0, "states_at_fermi_level_with_spin_orbit_per_eV_per_atom": 0.06, "dimensions_of_bonding": 3, "is_polar": false, "nearest_neighbours_Å": {"La–O": 2.36, "As–As": 2.55, "Au–As": 2.59}, "neighbours": {"La1": "4 O at 2.44 Å and 4 As at 3.40 Å [LaO₄As₄ cube]", "La2": "4 O at 2.36 to 2.42 Å, 3 As (1 at 3.20, 1 at 3.34 and 1 at 3.41 Å) and 1 Au at 3.38 Å", "Au1": "4 As at 2.60 Å [AuAs₄ square]", "Au2": "4 As (2 at 2.59 and 2 at 2.65 Å) and 4 La at 3.38 Å [AuAs₄ square, angles 84 to 96°]", "As1": "1 As at 2.55 Å, 2 Au at 2.60 and 2.65 Å and 4 La (2 at 3.34 and 2 at 3.41 Å)", "As2": "1 As at 2.55 Å, 1 Au at 2.59 Å (As–As–Au 108°) and 4 La (2 at 3.20 and 2 at 3.40 Å)", "O1 and O2": "4 La at 2.36 to 2.44 Å"}, "shortest_distances_of_other_pairs_Å": {"La–La": 3.72}, "lowest_mixture_of_other_formulas": [{"formula": "La4As3O4", "space_group": "Amm2", "share_of_atoms": 0.887, "formation_energy_eV_per_atom": -2.764, "structure_is_by_analogy": true}, {"formula": "Au", "share_of_atoms": 0.086}, {"formula": "Au2As3", "space_group": "C2/m", "share_of_atoms": 0.027, "formation_energy_eV_per_atom": -0.048, "structure_is_by_analogy": true}], "energy_above_that_mixture_meV_per_atom": -20}, "notes_on_the_results": {"notes": ["Through its 4 As and 4 O, La1 shares a face with 1 La, edges with 8 La, and corners with 4 La and 4 Au. Through its 3 As and 4 O, La2 shares a face with 1 La, edges with 7 La and 2 Au, and corners with 4 La and 1 Au. Through its 4 As, Au1 shares edges with 8 La, and corners with 4 Au (Au–As–Au 125°). Through its 4 As, Au2 shares edges with 4 La, and corners with 8 La and 2 Au (Au–As–Au 125°).", "The relaxed crystal is itself among the listed phases, one built by analogy with a form of Nd₁₀Au₃As₈O₁₀.", "No lower state came from starting with parallel spins."]}, "run_times": {"relaxation_and_ground_state": ["The learned potential PET-MAD, first guess at the structure, which DFT may not use (31 atoms): 14 s on 4 vCPUs (AMD EPYC).", "r²SCAN single point (31 atoms, 16 k-points, spin-polarised): 29 s on 4 vCPUs (AMD EPYC).", "r²SCAN single point, 4 runs (31 atoms): from 10 s (4×4×4 k-mesh, light settings) to 22 s (144 k-points) on 16 vCPUs (AMD EPYC), summing to 69 s.", "r²SCAN relaxation (31 atoms, 4×4×4 k-mesh, 6 steps): 35 s on 16 vCPUs (AMD EPYC).", "r²SCAN single point with band energies (31 atoms, 75 k-points, bands at 62 k-points): 54 s on 16 vCPUs (AMD EPYC).", "r²SCAN single point with density of states (31 atoms, 32 k-points, 256-point k-mesh for the density of states): 31 s on 16 vCPUs (Intel Xeon).", "r²SCAN+SOC single point with density of states (31 atoms, 32 k-points, 256-point k-mesh for the density of states): 1.9 min on 16 vCPUs (AMD EPYC).", "Together these used 84 vCPU-minutes."]}}